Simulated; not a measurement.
{"formula": "BaGe2P2", "space_group": "P4_2mc", "property": "surface energy and band edges", "of": {"face": "(0 0 1)", "terminations": ["half a plane of Ba, with 2 Ge at 0.76 Å beneath it as cut", "half a plane of Ba, with Ba at 0.24 Å and 2 Ge at 1.36 Å beneath it as cut"]}, "method": {"name": "r²SCAN on a slab, with HSE06 for the band edges that are marked so", "program": "dft", "known_error": "In our tests on ten faces, ionisation energies were on average 0.4 eV off in HSE06 and 0.8 in r²SCAN, and up to 1.1 and 1.7 too low (MgO), and seven faces' affinities 0.3 and 0.4 eV off on average, and up to 0.9 and 1.2; the surface energy is untested."}, "notes": ["The band edges given are the crystal's own.", "Broken Ge–Ge bonds may be left dangling, and a face that rebonds can have a far lower energy and other band edges.", "The surface stress is rough: in our test on one face of a metal, it went from 0.8 to 1.9 N/m with the mesh and the thickness.", "The cut leaves half of one plane on each side, and a face that ends in a whole plane can have very different values.", "The cut breaks 13.6 Ba–P (3.41 to 3.49 Å) and 3.4 Ge–Ge (2.47 Å) bonds per nm², for the two new faces together.", "The slab's two sides differ, so its energy and stress are their means, and any pair of numbers is in the order of the terminations.", "The slab is bare and stoichiometric. A learned potential (PET-OMat) chose its cut and starting positions, from which r²SCAN relaxed it, with its middle held. A reconstruction may have been missed."], "caution": "Some of these results are doubtful; see the notes after them.", "values": {"mean_surface_energy_J_per_m2": 0.86, "ionisation_energy_eV": [3.97, 2.4], "electron_affinity_eV": [3.1, 1.53], "ionisation_energy_hse06_eV": [4.13, 2.61], "electron_affinity_hse06_eV": [2.88, 1.35], "work_function_eV": [3.93, 2.36], "mean_tensile_surface_stress_averaged_over_directions_N_per_m": -0.2, "outer_atoms_move_out_from_slab_middle_A": [{"Ba": -0.49}, {"Ba": -0.43}]}, "structure": {"cell": {"a": 7.66, "c": 8.54}, "sites": [["Ba", "2a", 0, 0, 0], ["Ba", "2c", 0, 0.5, 0.0287], ["Ge", "4e", 0.1666, 0.5, 0.6174], ["Ge", "4e", 0.3321, 0.5, 0.369], ["P", "8f", 0.2349, 0.2503, 0.7588]], "relaxed_in": "r²SCAN", "starting_structure": "a measured one from the Crystallography Open Database", "slab": {"atoms": 120, "thickness_A": 25.6, "surface_cell": {"a": 7.66, "b": 15.32, "gamma": 90.0}}}, "ground_state": {"method": "r²SCAN", "program": "dft", "energy_above_hull_meV_per_atom": 0, "magnetic_order": "none"}, "notes_on_the_results": {"notes": ["The slab has no gap, because its faces have states of their own or charge passes between them. Moments or a larger reconstruction could open a gap and lower the energy.", "HSE06 was run on a mesh that is coarse for a slab with no gap, so its band edges are less sure.", "Another cut of this face gives 0.71 J/m², as the mean of its two sides.", "The remaining notes are on the crystal's structure and ground state.", "At its size, the gap in r²SCAN is typically 20 to 40% too narrow, by our tests, and can be under half the real one."]}, "run_times": {"this_property": ["The learned potential PET-OMat, first guess at the structure, which DFT may not use (20 atoms): 7 s on 4 vCPUs (Intel Xeon).", "The learned potential PET-OMat, screening and relaxations of candidate slabs, 3 runs (at most 128 atoms): from 75 s (1 face) to 6.1 min (13 faces) on 16 vCPUs (AMD EPYC), summing to 9.4 min.", "r²SCAN single point, 26 runs: from 19 s (40 atoms, 9 k-points, cell with vacuum) to 6.5 min (120 atoms, 32 k-points, cell with vacuum) on 16 vCPUs (AMD EPYC), summing to 53 min.", "r²SCAN single point, 5 runs: from 23 s (20 atoms, 4×4×4 k-mesh) to 3.2 min (40 atoms, 12 k-points, cell with vacuum) on 4 vCPUs, summing to 7.4 min.", "r²SCAN relaxation in a fixed cell, 2 runs (40 atoms, cell with vacuum): 96 s (9 k-points, 7 steps) and 2.1 min (6 k-points, 6 steps) on 4 vCPUs (Intel Xeon 6975P-C).", "r²SCAN relaxation in a fixed cell, 9 runs (cell with vacuum): from 60 s (60 atoms, 9 k-points, 7 steps) to 6.2 min (120 atoms, 15 k-points, 7 steps) on 16 vCPUs (AMD EPYC), summing to 27 min.", "r²SCAN single point with band energies, 4 runs (cell with vacuum): from 2.4 min (60 atoms, 12 k-points, bands at 14 k-points) to 6.7 min (120 atoms, 6 k-points, bands at 14 k-points) on 16 vCPUs, summing to 19 min.", "r²SCAN single point with band energies, 2 runs (20 atoms, bands at 1 k-point): 20 s (32 k-points) and 26 s (54 k-points) on 4 vCPUs (AMD EPYC).", "HSE06 single point with band energies (20 atoms, 32 k-points, bands at 2 k-points): 29 s on 32 vCPUs (AMD EPYC).", "HSE06 single point, 2 runs (40 atoms, cell with vacuum): 21 min (9 k-points) and 33 min (6 k-points) on 16 vCPUs (AMD EPYC).", "HSE06 single point, 2 runs (80 atoms, cell with vacuum): 72 min (3 k-points) and 1.9 h (6 k-points) on 32 vCPUs (Intel Xeon).", "Together these used 145 vCPU-hours.", "These runs were for 5 cuts of its faces together."]}}